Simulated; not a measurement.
{"formula": "RuRh5Ga6", "space_group": "Immm", "property": "Mössbauer parameters", "of": {"nucleus": "99Ru"}, "method": {"name": "r²SCAN", "program": "dft", "known_error": "In our tests its isomer shifts missed 11 measured ones by 0.06 mm/s on average, of a range of 1.9."}, "notes": ["The parameters are for atoms at rest. Velocities are for the γ ray of 89.4 keV. The coupling is eQVzz, for the excited level's tabulated quadrupole moment Q of +231 mb (Stone, IAEA, INDC(NDS)-0833, 2021).", "The isomer shift is against Ru metal, from the density at the nucleus by a straight line that is fitted to the measured shifts of 11 sites. Four of those are complex ions, which we calculated in salts of our own choice. We haven't compared this nucleus's calculated couplings with measured ones."], "caution": "Some of these results are doubtful; see the notes after them.", "values": {"sites": {"Ru": {"isomer_shift_mm_per_s": -0.66, "quadrupole_coupling_mm_per_s": 0.05}}}, "structure": {"cell": {"a": 4.238, "b": 6.008, "c": 12.717}, "sites": [["Ru", "2a", 0, 0, 0], ["Rh", "2d", 0.5, 0, 0.5], ["Rh", "4i", 0, 0, 0.3334], ["Rh", "4j", 0.5, 0, 0.1697], ["Ga", "4h", 0, 0.2533, 0.5], ["Ga", "8l", 0, 0.2483, 0.1654]], "relaxed_in": "r²SCAN", "starting_structure": "a calculated one from the Alexandria database"}, "ground_state": {"method": "r²SCAN", "program": "dft", "energy_above_hull_meV_per_atom": 0, "magnetic_order": "none"}, "notes_on_the_results": {"notes": ["At Ru, a coarser mesh of k-points changes the quadrupole coupling by 0.02 mm/s.", "So its gradient, in 10²¹ V/m², isn't given as a value: Vzz = +0.62 along a and η = 0.74.", "By Löwdin's projections, Ru's d orbitals hold 7.60 electrons, and dxy + dx²−y² − (dxz + dyz)/2 − dz² is −0.01, with z along the axis of Vzz. These counts move charge from anions to cations, so they compare only between sites with like neighbours, and to about 0.03 electron. A positive imbalance makes Vzz more positive, but uneven p orbitals, which aren't counted, often outweigh it."]}, "run_times": {"this_property": ["r²SCAN single point with electric field gradients (12 atoms, 1,125 k-points): 17 s on 16 vCPUs (AMD EPYC).", "r²SCAN single point with electric field gradients (12 atoms, 540 k-points): 32 s on 4 vCPUs (AMD EPYC).", "r²SCAN single point (12 atoms, 540 k-points): 42 s on 4 vCPUs (AMD EPYC).", "Together these used 9.5 vCPU-minutes."]}}